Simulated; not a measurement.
{"formula": "Ba2FeScAsO3", "space_group": "P4/nmm", "property": "altermagnetism and spin splitting", "method": {"name": "r²SCAN", "program": "dft", "known_error": "Its classing of a given order agreed with a second analysis for all 137 antiferromagnets in our tests, so it is as sure as the calculated order and structure."}, "notes": ["These values belong to the calculated collinear order, which may well not be the real one, and another order would have others.", "In the calculated order, spins are opposed in half of the Fe–Fe pairs at 2.93 Å and in all at 4.15 Å. The real crystal's pattern can be another.", "The remaining notes are on the crystal's structure and ground state.", "In square sheets of Fe in tetrahedra, r²SCAN gives moments that are too large, and often a gap. Real crystals with such sheets are mostly metals, with smaller moments or, as in FeSe and LiFeAs, no magnetic order.", "r²SCAN can choose the wrong magnetic order, or give one to a crystal that really has none."], "caution": "The crystal's structure or ground state is in some doubt; see the notes after the results.", "values": {"is_altermagnet": false, "largest_spin_moment_within_a_sphere_μB": 2.98}, "structure": {"origin_choice": 2, "cell": {"a": 4.147, "c": 16.851}, "sites": [["Ba", "2c", 0.25, 0.25, 0.1878], ["Ba", "2c", 0.25, 0.25, 0.4144], ["Fe", "2a", 0.75, 0.25, 0], ["Sc", "2c", 0.25, 0.25, 0.6889], ["As", "2c", 0.25, 0.25, 0.9198], ["O", "2c", 0.25, 0.25, 0.5718], ["O", "4f", 0.75, 0.25, 0.2914]], "relaxed_in": "r²SCAN", "starting_structure": "a calculated one from the Materials Project"}, "ground_state": {"method": "r²SCAN", "program": "dft", "energy_above_hull_meV_per_atom": 0, "magnetic_order": "antiferromagnetic"}, "notes_on_the_results": {"notes": ["It isn't an altermagnet, since a translation takes one spin's atoms to the other's, which makes the two spins' bands the same at every k-point. None of the orders that were searched is one.", "The remaining notes are on the crystal's structure and ground state.", "In its magnetic order, a distortion strains the crystal by up to 0.5%, which is averaged out in the structure that is given."]}}